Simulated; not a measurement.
{"formula": "Ca2ZnSnO5", "space_group": "Cmc2_1", "property": "elastic stiffness", "method": {"name": "r²SCAN, from the stresses under strains of about 1% with the atoms relaxed, at 0 K", "program": "dft", "known_error": "In our tests of r²SCAN on semiconductors and insulators without moments, the bulk modulus was typically 6% from the measured one (167 crystals), and the shear modulus 4%, mostly too high (57)."}, "notes": ["The constants are the independent ones, in Voigt's notation, with x along a and y in the plane of a and b.", "The values leave out spin–orbit coupling.", "The remaining notes are on the crystal's structure and ground state.", "The gap in r²SCAN is typically 20 to 30% too narrow, by our tests."], "structure": {"cell": {"a": 3.209, "b": 13.548, "c": 10.451}, "sites": [["Ca", "4a", 0, 0.1138, 0], ["Ca", "4a", 0, 0.1216, 0.4506], ["Zn", "4a", 0, 0.4904, 0.2413], ["Sn", "4a", 0, 0.228, 0.7044], ["O", "4a", 0, 0.0773, 0.681], ["O", "4a", 0, 0.2747, 0.3356], ["O", "4a", 0, 0.2796, 0.0681], ["O", "4a", 0, 0.3748, 0.6699], ["O", "4a", 0, 0.4977, 0.9277]], "relaxed_in": "r²SCAN", "starting_structure": "a calculated one from the Alexandria database"}, "values": {"bulk_modulus_GPa": null, "shear_modulus_GPa": null, "young_modulus_GPa": null, "poisson_ratio": null, "elastically_stable": null, "elastic_constants_GPa": {"C11": 269, "C12": 67.7, "C13": 17.2, "C22": 221, "C23": 46.2, "C33": 4.8, "C44": 63.8, "C55": 36.0, "C66": 62.7}, "density_g_per_cm3": 5.03}, "ground_state": {"method": "r²SCAN", "program": "dft", "energy_above_hull_meV_per_atom": 79, "magnetic_order": "none"}, "notes_on_the_results": {"notes": ["No moduli are given, since by these constants a strain in the proportions ε₂ = −0.2, ε₃ = 1 lowers the energy. That strain keeps the symmetry, and the relaxation was free to follow it, so the energy is nearly flat along it, or this cell lies between two wells. It doesn't show that the structure type is unstable."]}, "run_times": {"this_property": ["r²SCAN relaxation in a fixed cell for the elastic constants, 7 runs (18 atoms, 96 k-points): from 21 s (3 steps) to 54 s (7 steps) on 16 vCPUs (Intel Xeon), summing to 4.2 min."]}}